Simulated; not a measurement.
{"formula": "CaAlF5", "space_group": "C2/c", "property": "point defect", "of": {"defect": "Ca on Al's site"}, "method": {"name": "r²SCAN supercell at one k-point, searched from several starting structures in PBEsol, corrected for its size, and set against HSE06's band edges", "program": "VASP 6.6.1, with our DFT code for the band edges and the permittivity, and pydefect 0.10.1 for the correction", "known_error": "This sort of defect wasn't checked systematically, but donors' levels deeper than 0.1 eV were 0.4 eV from measured ones on average, and anion vacancies' 0.6 eV; formation energies were 0.5 eV off for Schottky and Frenkel pairs, nearly all in halides, and a like calculation of neutral oxygen vacancies was 0.8 eV off."}, "notes": ["Charges from +3 to −1 were calculated, in a supercell of 70 atoms whose images lie 9.7 Å apart. There, at one mean-value k-point, away from Γ, VASP relaxed 19 defect structures with PBEsol, and then, with r²SCAN, the best at each charge that the defect held. A relaxation stops, often at its first step in the second functional, once it is predicted to gain under 4 meV more in the first or 8 meV in the second, and that gain is counted. One that runs out of steps may have up to 50 meV left. The size correction (after Kumagai and Oba) uses a static permittivity of 4.4 to 6.6 by axis.", "Only the nearest neighbours are listed, so longer bonds may be left out.", "The remaining notes are on the crystal's structure and ground state.", "The gap of a halide in r²SCAN is typically 25 to 35% too narrow, by our tests."], "caution": "Some of these results are doubtful; see the notes after them.", "values": {"stable_charges": null, "transition_levels": null, "formation_energy_with_fermi_level_at_valence_band_top_eV": null, "formation_energy_with_fermi_level_in_mid_gap_eV": null}, "structure": {"cell": {"a": 8.722, "b": 6.311, "c": 7.324, "beta": 114.95}, "sites": [["Ca", "4e", 0, 0.4553, 0.25], ["Al", "4a", 0, 0, 0], ["F", "4e", 0, 0.0598, 0.25], ["F", "8f", 0.0123, 0.2836, 0.9725], ["F", "8f", 0.2219, 0.0188, 0.6139]], "relaxed_in": "r²SCAN", "starting_structure": "a measured one from the Crystallography Open Database"}, "ground_state": {"method": "r²SCAN", "program": "our DFT code", "energy_above_hull_meV_per_atom": 5, "magnetic_order": "none"}, "notes_on_the_results": {"notes": ["The band edges are HSE06's, by our DFT code, 9.6 eV apart. Aligned by the mean electrostatic potential, HSE06's valence-band top lies 1.11 eV below r²SCAN's, and its conduction-band bottom 0.31 eV above r²SCAN's, whose gap is 8.21 eV with the supercell's settings. Unless it is said below, a deep level stays put while those edges move, so its depth changes by that edge's shift.", "The defect's levels aren't settled, since at a charge of +2 a run didn't finish or didn't settle, and at a charge of +3 the whole cell rearranged. Started from the same rearrangement, the perfect supercell gains nothing that matters in PBEsol, so the rearrangement is the defect's own, and reaches too far for this cell.", "The study goes on without counting those runs of the defect, so none of the numbers below is settled. That leaves no calculated state at a charge of +2, though one there may be stable. It may lie far lower, so any formation energy below may be far too high, and any charge beyond those that were calculated is a guess. As the Fermi level rises through the gap, the defect's charge goes from 0 to −1. (0/−1) lies 3.16 eV above the valence-band top and 6.47 eV below the conduction-band bottom: its hole traps itself on a single F (one with 2 Ca neighbours). That comes from the closed shell's own orbital, counted from the band edge, which avoids the self-interaction that spreads such a carrier. This level moves with that edge, so HSE06's shift is no part of its depth. A missing state could only deepen the acceptor level.", "At a charge of −1, it has 6 F at 2.14 to 2.20 Å, where Al had 6 F at 1.76 to 1.87 Å. At a charge of 0 the defect has the trapped hole. 91% of its orbital is on one F. The F's 2 bonds to Ca, of 2.08 to 2.14 Å, lengthen by between 0.21 and 0.27 Å. The angle between those two bonds opens from 150° to 163°. Farther out, one F at 2.90 Å moves most, by 0.63 Å inwards.", "Formation energy, not settled: 0.37 eV with the Fermi level in mid-gap (2.02 eV at the valence-band top and −4.45 eV at the conduction-band bottom), under the conditions of growth that favour the defect most, with chemical potentials, counted from the elements at 0 K, of −10.55 eV for Ca and −12.21 eV for Al, in equilibrium with F₂ gas at 1000 K and 1 bar, solid AlF₃ from the Materials Project and solid CaF₂ from the Materials Project. Under the conditions that favour it least, it costs 4.07 eV more. Where the energy is below zero, the defect would form until it had moved the Fermi level. These energies put the crystal 5 meV per atom above its competing phases of other formulas, which is within the functional's error, so it is taken as level with them, which narrows the chemical potentials' range or fixes them.", "At a charge of 0 the defect can capture an electron from the conduction-band bottom, which frees 6.47 eV. Its luminescence isn't settled, since its levels aren't, so these numbers are only for information. The atoms then move, by 5.6 amu^½ Å in mass-weighted distance, and give 2.10 eV to phonons, so the emission peaks at 4.37 eV. Of that relaxation, 0.62 eV is the correction for the cell's size, mostly for the ions' polarisation beyond it. The motion and its forces are only those within the cell. By the forces that set off that motion, the phonons' mean energy is 41 meV, and so the Huang–Rhys factor is 51. That makes the band 0.69 eV wide at half its height in the cold, and 0.85 eV at 300 K. The two states' parabolas cross 2.3 eV up, which is the classical barrier to capture without light. Any error in HSE06's gap passes into these energies.", "At a charge of +3 and +2 at least one starting structure didn't settle, or rearranged the whole cell, and is left out."]}, "run_times": {"this_property": ["Our DFT code, r²SCAN single point (14 atoms, 60 k-points): 7 s on 4 vCPUs (AMD EPYC).", "Our DFT code, HSE06 single point with band energies (14 atoms, 32 k-points, bands at 2 k-points): 44 s on 16 vCPUs (AMD EPYC).", "Our DFT code, r²SCAN single point with band energies (14 atoms, 100 k-points, bands at 4 k-points): 11 s on 4 vCPUs (AMD EPYC).", "Our DFT code, r²SCAN DFPT Γ-point phonons, permittivity and Born charges with their ground state (14 atoms, 60 k-points, further k-points of its own for the field's response): 19 s on 16 vCPUs (AMD EPYC).", "pydefect, finite-size charge corrections, 27 runs: 2 to 3 s each on 4 vCPUs (AMD EPYC), summing to 72 s.", "Its runs, timed or not, include those on the perfect crystal, and any on an element, but not those behind its hull of competing phases."]}}